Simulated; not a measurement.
{"formula": "NaCeIn2I6", "space_group": "R3", "property": "magnetic ordering temperature, exchange couplings and magnons", "method": {"name": "r²SCAN+U (U = 1 eV on Ce) fit to collinear orders' energies, with a classical Monte Carlo", "program": "The DFT code and UppASD 6.0.2", "known_error": "Our tests had too few crystals with such spins to give its error."}, "notes": ["These values belong to the calculated collinear order, which may well not be the real one, and another order would have others.", "The couplings are from the energies of collinear orders, with the relaxed crystal held. 10 runs were made, in cells of up to 40 atoms. The k-meshes have 6 to 16 points.", "The remaining notes are on the crystal's structure and ground state.", "The ground state leaves out spin–orbit coupling, which may narrow its gap.", "In our tests on UO₂, CeO₂ and CeF₃, the gap in r²SCAN+U was about 1 to 3 eV too narrow (against the measured gaps in Chen and Kaltsoyannis, J. Phys. Chem. C 126, 11426, 2022; Lukens et al., Chemical Science, 2023; and Itoh et al., Journal of Luminescence, 2009).", "r²SCAN+U can choose the wrong magnetic order, or give one to a crystal that really has none."], "caution": "Some of these results are doubtful; see the notes after them.", "structure": {"cell": {"a": 8.522, "c": 21.514}, "sites": [["Na", "3a", 0, 0, 0], ["Ce", "3a", 0, 0, 0.495], ["In", "3a", 0, 0, 0.2918], ["In", "3a", 0, 0, 0.7972], ["I", "9b", 0.067, 0.3404, 0.5722], ["I", "9b", 0.0642, 0.7084, 0.0707]], "relaxed_in": "r²SCAN+U (U = 1 eV on Ce)", "starting_structure": "a calculated one from the Alexandria database"}, "values": {"curie_temperature_K": null}, "ground_state": {"method": "r²SCAN+U", "program": "dft", "energy_above_hull_meV_per_atom": 31, "magnetic_order": "ferromagnetic", "kind_of_order_is_decided_in_this_method": false}, "notes_on_the_results": {"notes": ["Because of the f moments of Ce, none of the figures below is given as a value.", "They are fitted to E = −Σ J e·e over pairs of unit vectors, so a positive J favours parallel spins. There are 2 couplings, out to 8.7 Å, which take in those of longer bonds. The fit misses the energies by 0.00 meV per spin, where those energies span 0.02 meV per spin. The spins are Ce 1.0 μB, by the orders' net moments. Spin–orbit coupling is left out, and the functional describes the f moments of Ce badly, so what follows may be far from the truth.", "No coupling reaches 0.01 meV, so its spins are as good as free, and there are no values.", "The remaining notes are on the crystal's structure and ground state.", "The magnetic order is undecided, since the lowest states are too close to rank with confidence. The spins lie 8.5 Å or more apart and hardly couple, so they would be paramagnetic at all but the lowest temperatures."]}, "run_times": {"this_property": ["r²SCAN+U single point, 8 runs (spin-polarised): from 84 s (20 atoms, 12 k-points) to 6.1 min (40 atoms, 6 k-points) on 16 vCPUs (Intel Xeon), summing to 24 min.", "r²SCAN+U single point, 2 runs (20 atoms, 16 k-points, spin-polarised): 3.9 to 5.5 min each on 4 vCPUs (Intel Xeon).", "Together these used 6.9 vCPU-hours."]}}